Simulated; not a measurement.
{"title": "SiH₂Cl₂(g) → SiH₂Cl* + Cl*, at whichever two nearby dimer atoms give the lowest path (bare Ge and bare Ge) on Ge(001)-2×1, strained by −3.0% in its plane", "sort": "dissociative adsorption", "process": "epitaxy on Ge from the vapour, or its doping, pretreatment or contamination", "equation": "SiH₂Cl₂(g) → SiH₂Cl* + Cl*", "surface": "Ge(001)-2×1, strained by −3.0% in its plane: rows of dimers, eight to a cell. It is clean. The site is whichever two nearby dimer atoms give the lowest path (Ge and Ge), which are bare. In the equation, * marks a group on the surface.", "molecules": ["dichlorosilane"], "series": [{"series": "dissociative adsorption, as the strain changes (reaction: SiH₂Cl₂(g) → SiH₂Cl* + Cl*; crystal: Ge; face: (001)-2×1; cover of the other sites: none; at whichever two nearby dimer atoms give the lowest path (bare Ge and bare Ge))", "what_changes": "the strain", "here": "strained by −3.0% in its plane"}, {"series": "dissociative adsorption, as the crystal changes (reaction: SiH₂Cl₂(g) → SiH₂Cl* + Cl*; face: (001)-2×1; cover of the other sites: none; site: whichever two nearby dimer atoms give the lowest path; strain: strained by −3.0% in its plane)", "what_changes": "the crystal", "here": "Ge, at whichever two nearby dimer atoms give the lowest path (bare Ge and bare Ge)"}, {"series": "dissociative adsorption, as the reaction changes (crystal: Ge; face: (001)-2×1; cover of the other sites: none; strain: strained by −3.0% in its plane; at whichever two nearby dimer atoms give the lowest path (bare Ge and bare Ge))", "what_changes": "the reaction", "here": "SiH₂Cl₂(g) → SiH₂Cl* + Cl*"}], "method": {"slab": "The slab has 7 atomic layers, and was built, before its strain, at the bulk's r²SCAN+rVV10 lattice constants. Its lowest two layers are held, as is the underside's ending of H. The top's reconstruction and cover were chosen, and weren't tested against others. For this record DFT relaxed all but the 64 held atoms of the slab's 144 (Ge₁₁₂H₃₂), in a periodic cell of 15.52 by 15.52 Å at 90° (2.41 nm²) that is 27.5 Å high.", "dft": "Plane-wave PAW DFT in our DFT code, with a cutoff of 510 eV (around which the plane waves fade out), the single k-point (0.25, 0.25), Gaussian smearing of 0.02 eV and a dipole correction. Each gas is one molecule in a box, at the same cutoff. Structures were converged on r²SCAN+rVV10's own forces, to 0.03 eV/Å unless a doubt says otherwise, by our optimiser, in which a learned potential only chooses the next point. Each energy is then a single point with a search for lower electronic states, magnetic ones included. The values in HSE06-D3(BJ), rev-vdW-DF2 and RPBE are such single points on r²SCAN+rVV10's structures, and not those methods' own minima or saddles. RPBE has no dispersion term, so can put a state that dispersion binds, as it does a large adsorbed molecule, far too high.", "search": "Paths were searched with the potential PET-MAD (PET-MAD-S 1.6, learned from r²SCAN without spin), with D3(BJ) added. From 10 choices of reacting atoms it relaxed 112 poses with the bonds half made, tried to climb from 16 of them to saddles, and drove the bonds from 10 other starts, and found 8 paths, repeats included. The choices were of these sorts: the two halves go to the two atoms of one dimer; the two halves go to neighbouring atoms of two dimers in one row; the two halves go to facing atoms of two dimer rows; the two halves go to opposite ends of two neighbouring dimers. 3 of the lowest paths were then tried in DFT. The record gives one that runs downhill from the gas if there is one, and otherwise the lowest, preferring those without side reactions. A lower path, or another reaction altogether, may exist. Any barrier between the gas and the path's start wasn't searched for in DFT. For the product, DFT also began from a like step's form, with this step's elements put in and relaxed on a learned potential.", "zero_point_terms": "They are harmonic, from the vibrations of 13 atoms at and around the reacting bonds, with all the others held. Each is for r²SCAN+rVV10's own states, and needn't suit a method whose value is between others.", "warnings": "The optimiser's points go through the program's interface for dynamics, which can warn of a trajectory's energy whenever the search jumps to an unrelated structure. A real change of electronic state at a given structure shows against its single point, and is then listed as a doubt."}, "known_errors": ["This sort of step missed our check against measurements. Against 3 measured activation energies of hydrides' and HCl's sticking on Si(001) and Ge(001), with zero-point terms added and the lowest of our mechanisms for each, r²SCAN+rVV10 was off by 0.33 eV on average (98% of their mean size), and too low in each. On the same structures the error was 0.26 eV (77%) in HSE06-D3(BJ), 0.21 eV (62%) in rev-vdW-DF2, 0.19 eV (57%) in RPBE. An apparent activation energy of sticking is only a rough measure of the saddle's energy from the gas.", "In 94 random steps of this kind, a second search with two to four times the tries found a path more than 0.1 eV lower, or one with no barrier, in 6, where barriers averaged 1.0 eV. Six slower ones hadn't ended, and neither search can find a mechanism that wasn't among its routes.", "On our structures, mostly of non-metals, VASP's single points repeated 133 of r²SCAN+rVV10's barriers to 0.008 eV on average (1% of their mean size), and 159 reaction energies to 0.012 eV (1%). A finer k-mesh moved such values by under 0.01 eV on average (under 1%), and by 0.17 eV at most.", "Energies are electronic ones, extrapolated to no smearing, with no zero-point, thermal or entropy terms and no spin–orbit coupling. They hold for this slab and coverage, and the slab's size wasn't varied for this case."], "reacting_bonds": {"site_and_mechanism": "the two halves go to facing atoms of two dimer rows", "bonds_to_form": ["Si145–Ge10", "Cl146–Ge11"], "bonds_to_break": ["Si145–Cl146"]}, "outcome": "No barrier was found along this path. DFT followed it downhill to the reacted state. It starts 0.23 eV below the reactants apart, with the gas's nearest atom 3.3 Å from one of the surface's. The gas can also stay whole, as the adsorbed complex, and the barrier from that is unknown.", "values": [{"quantity": "barrier from the path's start to its end", "definition": "No saddle was found, in r²SCAN+rVV10. The other methods didn't test that.", "eV": {"r²SCAN+rVV10": 0.0}}, {"quantity": "adsorption energy", "definition": "The energy of the adsorbed complex less that of the reactants apart. It's negative where the gas binds, before it reacts. Only places near the reacting sites were searched.", "eV": {"r²SCAN+rVV10": -0.47, "HSE06-D3(BJ)": -0.65, "rev-vdW-DF2": -0.37, "RPBE": 0.38}, "agreement": "The slab's 3 methods with dispersion agree on the sign, and span 0.28 eV, or 60% of r²SCAN+rVV10's value. RPBE, without dispersion, has the opposite sign to r²SCAN+rVV10.", "zero_point_term_to_add_eV": {"r²SCAN+rVV10": 0.01}}, {"quantity": "reaction energy", "definition": "The energy of the path's end less that of the reactants apart. It's negative where the step releases energy. The product is the minimum in which this path ends, and may not be the lowest.", "eV": {"r²SCAN+rVV10": -1.15, "HSE06-D3(BJ)": -1.29, "rev-vdW-DF2": -0.92, "RPBE": -0.24}, "agreement": "The slab's 3 methods with dispersion agree on the sign, and span 0.37 eV, or 32% of r²SCAN+rVV10's value. RPBE, without dispersion, has the same sign as r²SCAN+rVV10.", "zero_point_term_to_add_eV": {"r²SCAN+rVV10": 0.01}}, {"quantity": "reaction energy to the lowest product found", "definition": "The same equation's energy, to the lowest product found, which DFT relaxed from a form that this or a like step had reached. This case's series take this value. Its route or site, before it relaxed: the two halves go to the two atoms of one dimer. In it Ge11 is bonded to Cl146, Ge27, Ge23 and Ge12; Ge12 is bonded to Si145, Ge28, Ge24 and Ge11; Si145 is bonded to H149, H148, Cl147 and Ge12; Cl146 is bonded to Ge11.", "eV": {"r²SCAN+rVV10": -1.52, "HSE06-D3(BJ)": -1.7, "rev-vdW-DF2": -1.22, "RPBE": -0.59}, "agreement": "The slab's 3 methods with dispersion agree on the sign, and span 0.48 eV, or 32% of r²SCAN+rVV10's value. RPBE, without dispersion, has the same sign as r²SCAN+rVV10."}], "states": {"about": "All of these are r²SCAN+rVV10's, unless a key names another method. An atom's number is its place in the cell, and a bonded neighbour is any atom within about 1.3 times the sum of the covalent radii, which at a saddle can be a mere contact. Energies count from the surface before the step, with any arriving gas far away. Stiff vibrations are the harmonic ones above 1300 cm⁻¹, of the atoms around the reacting bonds alone. Bader's charges are left out where their basins were doubtful, and on a slab with covalent bonds between like atoms, where their signs can mislead. Löwdin's are on another scale, and are too positive by the electrons that their orbitals miss, as their mean shows. A slab's gap and edges are those of the whole thin slab at its k-points, surface states and underside included, so they aren't the material's own. Those points omit Γ, so they can overstate even the slab's gap, and serve only to compare states. Where a molecule has no bound empty level, its LUMO is a state of its box. The dipole is the whole cell's, and is positive where its positive end is on top.", "in_order": [{"state": "the surface before the step", "is": "a minimum", "bonded_neighbours_Å": {"Ge10": "Ge22 2.50, Ge26 2.50, Ge9 2.52", "Ge11": "Ge27 2.41, Ge23 2.41, Ge12 2.52"}, "loewdin_charges_e": {"Ge10": -0.09, "Ge11": 0.21, "mean of all atoms": 0.03}, "gap_eV": {"r²SCAN+rVV10": 0.78, "HSE06-D3(BJ)": 1.16}, "band_edges_from_the_vacuum_eV": {"r²SCAN+rVV10": {"highest_filled": -5.02, "lowest_empty": -4.24}, "HSE06-D3(BJ)": {"highest_filled": -5.12, "lowest_empty": -3.97}}, "dipole_e_Å": -0.09}, {"state": "the arriving gas", "is": "a molecule of SiH₂Cl₂", "lengths_Å": {"Si145–Cl146": 2.04}, "stiff_vibrations_per_cm": [2268, 2280], "bonded_neighbours_Å": {"Si145": "H148 1.47, H149 1.47, Cl146 2.04, Cl147 2.04", "Cl146": "Si145 2.04"}, "loewdin_charges_e": {"Si145": 0.97, "Cl146": -0.24, "mean of all atoms": 0.07}, "homo_lumo_gap_eV": {"r²SCAN+rVV10": 7.38, "HSE06-D3(BJ)": 8.03}}, {"state": "the adsorbed complex", "is": "a minimum off the path, the lowest that was found with the gas whole, which may lie at another site", "energy_eV": -0.47, "lengths_Å": {"Si145–Cl146": 2.12, "Cl146–Ge11": 2.68, "Si145–Ge10": 3.13}, "stiff_vibrations_per_cm": [2255, 2288], "bonded_neighbours_Å": {"Ge10": "Ge22 2.49, Ge26 2.49, Ge9 2.49", "Ge11": "Ge27 2.44, Ge23 2.44, Ge12 2.54, Cl146 2.68", "Si145": "H148 1.47, H149 1.47, Cl147 2.03, Cl146 2.12", "Cl146": "Si145 2.12, Ge11 2.68"}, "loewdin_charges_e": {"Ge10": -0.14, "Ge11": 0.2, "Si145": 0.88, "Cl146": -0.15, "mean of all atoms": 0.03}, "gap_eV": {"r²SCAN+rVV10": 0.78, "HSE06-D3(BJ)": 1.15}, "dipole_e_Å": -0.07}, {"state": "the path's start", "is": "no minimum, but the point from which DFT's free relaxation began, as the potential's search placed it", "energy_eV": -0.23, "lengths_Å": {"Si145–Ge10": 4.17, "Cl146–Ge11": 4.81, "Si145–Cl146": 2.04}}, {"state": "the path's end", "is": "a minimum", "energy_eV": -1.15, "lengths_Å": {"Si145–Ge10": 2.38, "Cl146–Ge11": 2.22, "Si145–Cl146": 3.9}, "stiff_vibrations_per_cm": [2218, 2262], "bonded_neighbours_Å": {"Ge10": "Si145 2.38, Ge22 2.42, Ge26 2.43, Ge9 2.48", "Ge11": "Cl146 2.22, Ge23 2.44, Ge27 2.44, Ge12 2.58", "Si145": "H149 1.48, H148 1.48, Cl147 2.08, Ge10 2.38", "Cl146": "Ge11 2.22"}, "loewdin_charges_e": {"Ge10": -0.04, "Ge11": 0.28, "Si145": 0.67, "Cl146": -0.31, "mean of all atoms": 0.03}, "gap_eV": {"r²SCAN+rVV10": 0.55, "HSE06-D3(BJ)": 0.89}, "dipole_e_Å": -0.21}]}, "structures": {"about": "Positions in Å of the reacting groups and the atoms that hold them, with the vacuum along +z. The slab is periodic in its plane, so two bonded atoms may be printed a cell apart. The minima and saddles are r²SCAN+rVV10's.", "the path's start": "Ge9 0.98 7.76 15.12; Ge10 3.35 7.76 15.97; Ge11 8.75 7.76 15.11; Ge12 11.11 7.76 15.98; Ge22 3.81 5.96 14.31; Ge23 7.83 5.68 14.31; Ge26 3.81 9.57 14.30; Ge27 7.83 9.84 14.31; Si145 6.05 7.38 19.12; Cl146 7.96 7.36 19.84; Cl147 5.25 5.51 19.18; H148 5.25 8.27 19.98; H149 6.10 7.82 17.72", "the path's end": "Ge9 0.73 7.75 15.06; Ge10 3.17 7.71 15.51; Ge11 8.57 7.75 15.49; Ge12 11.09 7.75 16.04; Ge22 3.82 5.82 14.14; Ge23 7.87 5.73 14.33; Ge26 3.87 9.69 14.28; Ge27 7.89 9.78 14.32; Si145 3.62 7.17 17.79; Cl146 7.46 7.74 17.42; Cl147 4.22 5.18 17.83; H148 2.36 7.24 18.57; H149 4.68 7.98 18.42"}, "run_times": ["relaxations with the learned potential PET-MAD and D3(BJ) (144 atoms): 31 s on 8 vCPUs (Intel Xeon).", "r²SCAN+rVV10 relaxation in our DFT code, with the learned potential PET-MAD choosing the steps, 14 runs (144 to 151 atoms): 101 to 1,701 s each on 16 vCPUs (AMD EPYC, AMD EPYC 9755, Intel Xeon, Intel Xeon 6975P-C).", "r²SCAN+rVV10 single point in our DFT code, with a search for lower electronic states, 14 runs (144 to 149 atoms): 248 to 2,335 s each on 16 vCPUs (AMD EPYC, AMD EPYC 9755, Intel Xeon).", "search for the step's paths with the learned potential PET-MAD and D3(BJ) (149 atoms): 2,265 s on 16 vCPUs (AMD EPYC).", "r²SCAN+rVV10 relaxation of a molecule in our DFT code, with the learned potential PET-MAD choosing the steps (5 atoms): 17 s on 8 vCPUs (AMD EPYC).", "r²SCAN+rVV10 single point of a molecule in our DFT code, with a search for lower electronic states (5 atoms): 21 s on 8 vCPUs (AMD EPYC).", "r²SCAN+rVV10 search for saddles and their ends in our DFT code, with the learned potential PET-MAD choosing the steps (149 atoms): 3,785 s on 16 vCPUs (AMD EPYC).", "rev-vdW-DF2 single point in our DFT code, with a search for lower electronic states, 2 runs (144 to 149 atoms): 157 to 334 s each on 16 vCPUs (AMD EPYC, AMD EPYC 9755).", "RPBE single point in our DFT code, with a search for lower electronic states, 2 runs (144 to 149 atoms): 191 to 396 s each on 16 vCPUs (AMD EPYC 9755, Intel Xeon).", "HSE06-D3(BJ) single point in our DFT code, with a search for lower electronic states (149 atoms): 41 s on one H100.", "rev-vdW-DF2 single point of a molecule in our DFT code, with a search for lower electronic states (5 atoms): 11 s on 8 vCPUs (AMD EPYC).", "RPBE single point of a molecule in our DFT code, with a search for lower electronic states (5 atoms): 7 s on 8 vCPUs (AMD EPYC).", "HSE06-D3(BJ) single point of a molecule in our DFT code, with a search for lower electronic states (5 atoms): 16 s on 8 vCPUs (AMD EPYC).", "a run of our DFT code that needed more memory, 2 runs (144 to 149 atoms): 476 to 1,128 s each on 16 vCPUs (AMD EPYC, Intel Xeon).", "HSE06-D3(BJ) single point in our DFT code, with a search for lower electronic states (144 atoms): 1,882 s on 32 vCPUs (AMD EPYC 9755).", "rev-vdW-DF2 single points on 2 structures in our DFT code, with a search for lower electronic states (149 atoms): 367 s on 16 vCPUs (Intel Xeon).", "RPBE single points on 2 structures in our DFT code, with a search for lower electronic states (149 atoms): 1,004 s on 16 vCPUs (Intel Xeon).", "HSE06-D3(BJ) single points on 2 structures in our DFT code, with a search for lower electronic states (149 atoms): 4,897 s on 32 vCPUs (Intel Xeon).", "r²SCAN+rVV10 force constants by finite differences in our DFT code, 3 runs (144 to 149 atoms): 2,300 to 4,344 s each on 16 vCPUs (Intel Xeon).", "r²SCAN+rVV10 force constants by finite differences in our DFT code (5 atoms): 58 s on 8 vCPUs (AMD EPYC).", "search for the lowest product with the learned potential PET-MAD and D3(BJ) (149 atoms): 624 s on 16 vCPUs (AMD EPYC)."]}